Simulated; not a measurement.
{"formula": "C12H12CoN10O2", "space_group": "Aea2", "property": "magnetic ground state among collinear orders", "method": {"name": "r²SCAN+rVV10", "program": "dft", "known_error": "On insulators without a U in our tests, it told rightly whether a magnet has a net moment or is an antiferromagnet in 124 of 135, missed measured ordered moments by 0.4 μB on average, and gave an order to 9 of 22 that really have none. Its competing phases and elements may have used any of our builds. Put on one zero, their energies agreed within 0.13 meV per atom in nine of ten, but about one magnetic run in fifty ended in another state."}, "notes": ["The moments are spins alone, and a site's is that within a sphere whose radius is about 0.4 of its atom's shortest bond.", "A label such as N1 counts that element's sites, in the structure's order.", "Without a U, the gap in r²SCAN+rVV10 of a compound with moments on an open d shell can be several times too narrow."], "caution": "Some of these results are doubtful; see the notes after them.", "structure": {"cell": {"a": 12.401, "b": 15.98, "c": 7.363}, "sites": [["Co", "4a", 0, 0, 0.0064], ["C", "8b", 0.0278, 0.1857, 0.1044], ["C", "8b", 0.0693, 0.2661, 0.0997], ["C", "8b", 0.1449, 0.1404, 0.8836], ["C", "8b", 0.1559, 0.2827, 0.984], ["C", "8b", 0.1935, 0.2181, 0.8737], ["C", "8b", 0.2124, 0.3625, 0.9909], ["O", "4a", 0, 0, 0.2916], ["O", "4a", 0, 0, 0.7323], ["N", "8b", 0.064, 0.1235, 0.999], ["N", "8b", 0.1595, 0.4488, 0.5075], ["N", "8b", 0.1696, 0.4363, 0.0422], ["N", "8b", 0.1816, 0.3693, 0.4661], ["N", "8b", 0.2481, 0.4894, 0.5521], ["H", "8b", 0.0368, 0.33, 0.6969], ["H", "8b", 0.0567, 0.4733, 0.1576], ["H", "8b", 0.0392, 0.3134, 0.1918], ["H", "8b", 0.0585, 0.4807, 0.8693], ["H", "8b", 0.1721, 0.0897, 0.7976], ["H", "8b", 0.2608, 0.2279, 0.783]], "relaxed_in": "r²SCAN+rVV10", "starting_structure": "a measured one from the Crystallography Open Database"}, "values": {"magnetic_order": "ferromagnetic", "kind_of_order_is_decided_in_this_method": false, "net_moment_μB_per_formula_unit": 3.0, "magnetisation_T": 0.096, "site_moments_μB": {"Co": 2.57, "N1": 0.04}, "list_of_orders": [{"order": "spins opposed in half of the Co–Co pairs at 7.21 Å and half at 8.80 Å", "energy_meV_per_magnetic_atom": -0.2}, {"order": "spins opposed in all of the Co–Co pairs at 7.21 Å and all at 8.80 Å", "energy_meV_per_magnetic_atom": -0.1}, {"order": "spins opposed in all of the Co–Co pairs at 7.21 Å and none at 8.80 Å", "energy_meV_per_magnetic_atom": 0.0}, {"order": "spins opposed in half of the Co–Co pairs at 7.21 Å and none at 8.80 Å", "energy_meV_per_magnetic_atom": 0.0}, {"order": "parallel spins", "energy_meV_per_magnetic_atom": 0}]}, "ground_state": {"method": "r²SCAN+rVV10", "program": "dft", "energy_above_hull_meV_per_atom": 240}, "notes_on_the_results": {"notes": ["By their coarse meshes of k-points, the list's energies can be several meV off.", "The magnetic order is undecided, since the lowest states are too close to rank with confidence. One of them has opposed spins and no net moment, and the values are for another. The spins lie 7.2 Å or more apart and hardly couple, so they would be paramagnetic at all but the lowest temperatures.", "No state is clearly lower than this one, of those found from eight collinear starts. The list's distances and energies, per Co, are from rougher runs with fewer k-points, on the structure relaxed from parallel spins. With the full k-points, and relaxed only where that promised a gain, the best other state lies 0.2 meV per Co lower. That is so slight that parallel spins are shown by convention. The gap depends on the order: in r²SCAN+rVV10 and on the same k-points, another state, with opposed spins and no net moment, has a gap that is 0.05 eV wider. The list leaves out further states, from 0.0 up."]}}